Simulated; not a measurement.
{"formula": "MnPd8Zn2", "space_group": "Immm", "property": "relaxed structure and formation energy", "method": {"name": "r²SCAN", "program": "dft", "known_error": "On magnetic metals in our tests, it missed measured formation enthalpies by 0.08 eV per atom and volumes by 2% on average. Its competing phases and elements may have used any of our builds. Put on one zero, their energies agreed within 0.13 meV per atom in nine of ten, but about one magnetic run in fifty ended in another state."}, "notes": ["A learned potential took the relaxation's first steps, and DFT finished it. No distortion of lower symmetry was looked for, except any that an order of spins or orbitals brings, so the crystal may be unstable against one.", "The hull is built from a list of measured and predicted phases of these elements, in the same method. Most of those were relaxed by a learned potential and then loosely by DFT, which in a few left the potential's cell as it was.", "In our tests the cohesive energies of 22 transition metals missed by 0.4 eV per atom on average, and a compound carries its elements' errors in proportion.", "The states at the Fermi level are averaged over about 0.1 eV.", "A label such as Pd1 counts that element's sites, in the structure's order.", "The formation energy is relative to antiferromagnetic δ-Mn (lower in r²SCAN than its usual form), fcc Pd (ferromagnetic in r²SCAN, unlike the real metal; the moments lower that metal by about 10 meV per Pd atom) and hcp Zn.", "Our list of phases has no other structure of this formula, so none was compared.", "r²SCAN can give a metal moments that are too large, or that the real one lacks, and can choose the wrong order."], "structure": {"cell": {"a": 4.061, "b": 6.847, "c": 11.873}, "sites": [["Mn", "2a", 0, 0, 0], ["Pd", "4h", 0, 0.1967, 0.5], ["Pd", "4j", 0.5, 0, 0.1482], ["Pd", "8l", 0, 0.2792, 0.1591], ["Zn", "4i", 0, 0, 0.3066]], "relaxed_in": "r²SCAN", "before_relaxation": {"source": "a calculated one from the Alexandria database", "space_group": "Immm", "cell": {"a": 4.106, "b": 6.917, "c": 11.937}, "sites": [["Mn", "2a", 0, 0, 0], ["Pd", "4h", 0, 0.1971, 0.5], ["Pd", "4j", 0.5, 0, 0.1477], ["Pd", "8l", 0, 0.2786, 0.1582], ["Zn", "4i", 0, 0, 0.3064]]}}, "values": {"formation_energy_eV_per_atom": -0.326, "energy_above_hull_meV_per_atom": 73, "cohesive_energy_eV_per_atom": 3.87, "band_gap_eV": 0.0, "states_at_fermi_level_per_eV_per_atom": 0.51, "unenhanced_sommerfeld_coefficient_mJ_per_K2_per_mol_of_atoms": 1.21, "density_g_per_cm3": 10.43, "volume_Å3_per_atom": 15.01, "magnetic_order": "ferromagnetic", "kind_of_order_is_decided_in_this_method": true, "net_moment_μB_per_formula_unit": 4.84, "dimensions_of_bonding": 3, "is_polar": false, "nearest_neighbours_Å": {"Pd–Zn": 2.56, "Mn–Pd": 2.69}, "neighbours": {"Mn": "12 Pd (8 at 2.69 and 4 at 2.90 Å) [cuboctahedron]", "Pd1": "2 Zn at 2.66 Å, 7 Pd (1 at 2.69, 2 at 2.72 and 4 at 2.78 Å) and 2 Mn at 2.90 Å", "Pd2": "2 Mn at 2.69 Å, 8 Pd (2 at 2.72, 2 at 2.74 and 4 at 2.79 Å) and 2 Zn at 2.77 Å [cuboctahedron]", "Pd3": "3 Zn (2 at 2.56 and 1 at 2.59 Å), 1 Mn at 2.69 Å and 8 Pd at 2.74 to 3.02 Å", "Zn": "10 Pd at 2.56 to 2.77 Å"}, "shortest_distances_of_other_pairs_Å": {"Mn–Zn": 3.64}, "lowest_mixture_of_other_formulas": [{"formula": "Pd2Zn", "space_group": "Pnma", "share_of_atoms": 0.545, "formation_energy_eV_per_atom": -0.48, "structure_is_from": "the Materials Project"}, {"formula": "Mn3Pd11", "space_group": "Cmmm", "share_of_atoms": 0.318, "formation_energy_eV_per_atom": -0.321, "structure_is_from": "our own calculations"}, {"formula": "MnPd5", "space_group": "Cmmm", "share_of_atoms": 0.136, "formation_energy_eV_per_atom": -0.261, "structure_is_by_analogy": true}], "energy_above_that_mixture_meV_per_atom": 73}, "run_times": {"relaxation_and_ground_state": ["The learned potential PET-OMat, first guess at the structure, which DFT may not use (11 atoms): 9 s on 4 vCPUs (AMD EPYC).", "r²SCAN single point, 3 runs (11 atoms, spin-polarised): from 21 s (72 k-points) to 35 s (240 k-points, light settings) on 4 vCPUs (Intel Xeon), summing to 87 s.", "r²SCAN single point, 10 runs (spin-polarised): from 11 s (11 atoms, 288 k-points, light settings) to 93 s (44 atoms, 108 k-points, light settings) on 16 vCPUs, summing to 6.5 min.", "r²SCAN relaxation, 2 runs (spin-polarised): 29 s (11 atoms, 240 k-points, 6 steps) and 1.8 min (22 atoms, 320 k-points, 4 steps) on 16 vCPUs (Intel Xeon).", "r²SCAN single point (22 atoms, 280 k-points, spin-polarised): 4.6 min on 32 vCPUs (Intel Xeon).", "r²SCAN relaxation (22 atoms, 280 k-points, spin-polarised, 7 steps): 17 min on 32 vCPUs (Intel Xeon).", "r²SCAN single point with band energies (11 atoms, 640 k-points, bands at 233 k-points, spin-polarised): 55 s on 16 vCPUs (Intel Xeon).", "Together these used 14 vCPU-hours."]}}